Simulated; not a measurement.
{"formula": "LaPd4Al6", "space_group": "P-6m2", "property": "optical response and colour of a metal", "method": {"name": "r²SCAN", "program": "dft", "known_error": "In our tests on 21 metals, its reflectance near 633 nm missed the measured one by 4 percentage points in the median, but by 19 to 28 in copper, TiN and AuAl₂, and in an earlier test by 38 in VN."}, "notes": ["The spectrum is that of independent particles, without local fields or spin–orbit coupling. The free electrons' damping isn't calculated, but taken as 0.1 eV. The transitions between bands are smeared by 0.1 eV, and their lifetimes, which would smooth peaks and dips, are left out.", "A reflectance is a flat surface's at normal incidence, and the colour is that of its mirror reflection in daylight. They and ε are means over polarisations. The film is free-standing and has that mean ε, and the sunlight is AM1.5G. The sphere is far smaller than the wavelength, and a value for a range is a mean over photon energy.", "r²SCAN misplaces the f levels of La, so the transitions from or to them are unreliable.", "The lowest plasmon is taken as the first energy at which ε₁ rises through zero with an ε₂ under 2, or under 5 if that zero is sharp. The strongest peak of energy loss can lie far higher. Over 8 eV ε₁ often grazes zero, so the plasmon can be many eV wide, and another zero could have counted. Its energy hasn't been tested against measurement."], "values": {"unscreened_plasma_energy_of_free_electrons_eV": 4.76, "least_unscreened_plasma_energy_over_polarisations_eV": 3.94, "polarisation_of_plasmon_and_onset": "along c", "lowest_plasmon_eV": 14.16, "interband_onset_eV": null, "reflectance_percent": {"450 nm": 49, "550 nm": 60, "633 nm": 63, "650 nm": 64}, "permittivity_at_633_nm": {"ε1": -7.3, "ε2": 16}, "interband_ε2": {"0.5 eV": 80, "0.75 eV": 69, "1 eV": 35, "1.25 eV": 29, "1.5 eV": 18, "2 eV": 16, "3 eV": 10, "5 eV": 7.5}, "plasmonic_quality_−ε1/ε2_at_633_nm": 0.45, "colour_CIELAB": {"L*": 81, "a*": 0, "b*": 10, "C*": 10}, "sunlight_absorbed_by_an_opaque_piece_percent": 35, "daylight_through_a_10_nm_film_percent": 29, "width_of_hyperbolic_range_eV": 0.0, "absorption_of_a_small_sphere_in_water_um2_per_um3": {"400 to 700 nm": 21, "700 to 1350 nm": 4.6}, "mean_interband_ε2_from_800_to_2500_nm": 44}, "structure": {"cell": {"a": 7.253, "c": 4.124}, "sites": [["La", "1a", 0, 0, 0], ["Pd", "1c", "1/3", "2/3", 0], ["Pd", "3k", 0.797, 0.203, 0.5], ["Al", "3j", 0.5346, 0.4654, 0], ["Al", "3k", 0.2035, 0.7965, 0.5]], "relaxed_in": "r²SCAN", "starting_structure": "a calculated one from the Alexandria database"}, "ground_state": {"method": "r²SCAN", "program": "dft", "energy_above_hull_meV_per_atom": 29, "magnetic_order": "none"}, "notes_on_the_results": {"notes": ["The DFT code found the electrons' ground state again for the spectrum, with its own PAW datasets, at the structure that an earlier build had relaxed. The spectrum's ε₁ includes, at each photon energy, the part from the empty bands above those that are summed, and from the atoms' cores where their datasets allow that.", "The free electrons' plasma energy is 4.76 eV (3.9 across c and 6.1 along c). The plasmon is given for light polarised along c, where the crystal conducts best. That polarisation's ε₁ first rises through zero at 3.08 eV, but with an ε₂ of 8.2 that is too damped to count as a plasmon. The lowest zero that is sharp, or has little loss, is the plasmon at 14.16 eV.", "For light polarised along c, the ε₂ of the transitions between bands is already over 1 at 0.3 eV, the lowest energy that is looked at, so no onset is given. A clear window, in which it stays under 1 just above the plasmon, is looked for only where the plasmon lies under 5 eV.", "At 633 nm, by axis, ε is −4.7 + 20i across c and −12 + 9.6i along c. Depending on the polarisation, it reflects 58% across c and 73% along c, a contrast of 15 points.", "The absorption of a small sphere of it in water has no strong, clear peak between 0.5 and 5 eV, but rises to 69 μm² per μm³ by 5 eV. The sphere's plasmon needs ε₁ near −3.5 and a small ε₂.", "From 3.09 eV to 3.83 eV, ε₁ is negative for one polarisation and positive for another. But to count as hyperbolic it has to be larger in size than ε₂ in both, and no such range is 0.05 eV wide. Within that stretch it comes nearest at 3.28 eV, where ε is −2.3 + 11i across c and 0.79 + 8.8i along c.", "ε₁ only grazes zero at the plasmon of 14.16 eV, so a small change in ε₁ would remove that crossing. At energies just above the plasmon it stays under 0.02, and it turns negative again at 14.32 eV. Its widest positive stretch after that is from 14.99 eV to the spectrum's end, at 24.00 eV."]}, "run_times": {"this_property": ["r²SCAN single point with independent-particle optics (11 atoms, 396 k-points, 90 empty bands, k·p interpolation between the k-points): 18 s on 16 vCPUs (Intel Xeon)."]}}